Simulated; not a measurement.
{"material": "MgIn on BAs(001)", "family": "metallic compounds on III–V and II–VI semiconductors", "design": {"semiconductor": "BAs", "face": "(001)", "contact": "MgIn"}, "name": "MgIn on BAs(001)", "semiconductor": "BAs", "semiconductor_face": "(001)", "contact": "MgIn", "contact_structure": "relaxed from COD 1538230", "contact_space_group": "P4/mmm", "spin": "none, so any magnetic order is left out", "terminating_element": null, "segregated_element": null, "method": "Periodic cells of alternating semiconductor and contact, each with two interfaces and its own orientation of the contact, which takes the strain. The learned potential PET-MAD chose each cell's endings and arrangement. Our DFT code then relaxed all but the semiconductor's middle in r²SCAN (PAW, 480 eV). A barrier joins r²SCAN's Fermi level to the bulk's HSE06 band edges through the electrostatic potential in that middle, with spin–orbit coupling in the valence edge. It and the interface energy are means of the cell's two interfaces. The interface energy is against the bulk semiconductor and the strained contact, whose strain energy is the learned potential's, at the chemical potentials given, which are in the middle of any range that is left free, and against the pure element for any added atoms. That with no reservoir has each cell at the potentials that favour it least, of those that the two crystals allow. A relaxation has settled once its forces are under 0.12 eV/Å and the next step promises under 0.03 eV, or once they are under 0.35 eV/Å and two steps have gained under 0.03 eV.", "check_against_measurements": {"summary": "This method failed its comparison with measurements on such contacts. Against 47 published barriers of cleanly laid contacts on III–V crystals, nearly all pure metals and two on an antimony-covered face, it was 0.30 eV off (root mean square), and 0.19 eV too low on average. The difference between two contacts on one crystal was 0.22 eV off, which is worse than the 0.17 eV of predicting none, though the difference between two semiconductors under one metal did beat that. These compounds, the ordered alloys and interface energies are unchecked. So these values are this method's, and aren't known to be a real contact's.", "properties": {}}, "notes": ["arsenic's chemical potential is against its layers as r²SCAN relaxed them, which lie much further apart than in grey arsenic", "every interface is clean and at 0 K; the search lets the outer 3 to 4 Å of each crystal mix, which for a reactive metal can take up most or all of the contact, as that may be only 11 Å thick", "the search is short and can miss the lowest arrangement, and the barriers have no image lowering or band bending", "the k-mesh is shifted to leave out the zone's centre, so states at a band's very edge aren't sampled; a negative barrier means that the Fermi level lies in the band, and its size is rough", "VASP supplied the band edges' small steps from the k-mesh to the true extrema, and the spin–orbit shift"], "caution": "Some of these results are doubtful; see the notes after them.", "electron_barrier_eV": 1.4, "hole_barrier_eV": 0.36, "hse06_band_gap_eV": 1.76, "interface_energy_J_per_m2": 0.23, "interface_energy_with_no_reservoir_J_per_m2": 0.38, "values_are": "means over the cells", "cells_without_a_result": 0, "barrier_standard_error_eV": 0.13, "barrier_standard_error_is": "from these cells' scatter", "chemical_potentials_against_the_elements_eV": {"B": -0.1, "As": -0.1, "Mg": -0.14, "In": -0.14}, "cells": [{"contact_face": "(001)", "contact_strains_percent": [5.3, 5.3], "area_angstrom2": 45.8, "formula": "As36B32In12Mg16", "electron_barrier_eV": 1.56, "hole_barrier_eV": 0.2, "interface_energy_J_per_m2": 0.17, "k_mesh": [4, 4, 1], "largest_force_eV_per_angstrom": 0.074, "relaxation_settled": true, "thickest_mixed_layer_angstrom": 0.0, "contact_atoms": 28, "contact_atoms_over_3.6_angstrom_from_the_semiconductors": 20, "structure_from_the_learned_potential": {"lattice_angstrom": [[6.769, 0.0, 0.0], [0.0, 6.769, 0.0], [1.699, 1.709, 35.487]], "species": ["In", "In", "In", "In", "Mg", "Mg", "Mg", "Mg", "As", "As", "As", "As", "B", "B", "B", "B", "As", "As", "As", "As", "B", "B", "B", "B", "As", "As", "As", "As", "B", "B", "B", "B", "As", "As", "As", "As", "B", "B", "B", "B", "As", "As", "As", "As", "B", "B", "B", "B", "As", "As", "As", "As", "B", "B", "B", "B", "As", "As", "As", "As", "B", "B", "B", "B", "As", "As", "As", "As", "B", "B", "B", "B", "As", "As", "As", "As", "Mg", "Mg", "Mg", "Mg", "In", "In", "In", "In", "Mg", "Mg", "Mg", "Mg", "In", "In", "In", "In", "Mg", "Mg", "Mg", "Mg"], "cartesian_positions_angstrom": [[5.071, 1.674, -13.056], [5.071, 5.059, -13.056], [1.686, 1.674, -13.056], [1.686, 5.059, -13.056], [3.378, 3.38, -11.084], [6.762, 3.38, -11.084], [6.762, 6.765, -11.084], [3.378, 6.765, -11.084], [6.77, 5.076, -8.987], [6.77, 1.692, -8.987], [3.386, 5.076, -8.987], [3.385, 1.692, -8.987], [5.078, 5.079, -7.792], [1.693, 1.694, -7.792], [1.693, 5.079, -7.793], [5.078, 1.694, -7.792], [5.077, 0.002, -6.58], [1.693, 3.387, -6.581], [1.693, 0.002, -6.581], [5.078, 3.387, -6.581], [3.385, 3.386, -5.385], [3.385, 6.77, -5.385], [0.0, 3.386, -5.386], [0.001, 6.77, -5.386], [3.385, 5.078, -4.189], [3.385, 1.694, -4.189], [0.0, 5.078, -4.189], [0.0, 1.694, -4.189], [5.077, 1.692, -2.992], [5.077, 5.077, -2.992], [1.692, 1.692, -2.992], [1.692, 5.077, -2.992], [5.077, 3.384, -1.795], [5.077, 6.769, -1.795], [1.692, 3.384, -1.795], [1.692, 6.769, -1.795], [0.0, 6.769, -0.598], [0.0, 3.384, -0.598], [3.384, 6.769, -0.598], [3.384, 3.384, -0.598], [0.0, 1.692, 0.598], [0.0, 5.077, 0.598], [3.384, 1.692, 0.598], [3.384, 5.077, 0.598], [1.692, 5.077, 1.795], [1.692, 1.692, 1.795], [5.077, 5.077, 1.795], [5.077, 1.692, 1.795], [1.692, 6.769, 2.992], [1.692, 3.384, 2.992], [5.077, 6.769, 2.992], [5.077, 3.384, 2.992], [3.384, 3.382, 4.188], [3.384, 6.767, 4.187], [-0.0, 3.383, 4.188], [-0.001, 6.766, 4.188], [3.385, 5.075, 5.384], [3.385, 1.69, 5.384], [-0.001, 5.075, 5.386], [-0.001, 1.69, 5.384], [1.692, 5.072, 6.581], [1.691, 1.689, 6.58], [5.075, 5.073, 6.582], [5.076, 1.688, 6.582], [5.075, 6.765, 7.776], [1.69, 3.381, 7.776], [5.074, 3.381, 7.776], [1.689, 6.766, 7.774], [3.381, 3.38, 8.988], [6.767, 6.765, 8.987], [6.766, 3.38, 8.988], [3.381, 6.765, 8.987], [6.765, 5.073, 10.18], [3.381, 5.073, 10.18], [3.381, 1.688, 10.18], [6.765, 1.688, 10.18], [1.686, 5.067, 12.274], [1.686, 1.682, 12.274], [5.07, 5.067, 12.274], [5.071, 1.682, 12.274], [3.378, 3.378, 14.243], [6.764, 3.378, 14.243], [6.764, 6.762, 14.243], [3.378, 6.763, 14.243], [5.071, 5.072, 16.265], [5.071, 1.688, 16.266], [1.686, 5.072, 16.266], [1.686, 1.688, 16.267], [6.766, 6.763, 18.339], [6.766, 3.38, 18.339], [3.383, 6.763, 18.339], [3.383, 3.38, 18.339], [5.076, 5.075, 20.411], [5.076, 1.69, 20.41], [1.692, 5.075, 20.41], [1.692, 1.69, 20.409]]}, "structure_relaxed_in_r2scan": {"lattice_angstrom": [[6.769, 0.0, 0.0], [0.0, 6.769, 0.0], [1.688, 1.691, 35.249]], "species": ["In", "In", "In", "In", "Mg", "Mg", "Mg", "Mg", "As", "As", "As", "As", "B", "B", "B", "B", "As", "As", "As", "As", "B", "B", "B", "B", "As", "As", "As", "As", "B", "B", "B", "B", "As", "As", "As", "As", "B", "B", "B", "B", "As", "As", "As", "As", "B", "B", "B", "B", "As", "As", "As", "As", "B", "B", "B", "B", "As", "As", "As", "As", "B", "B", "B", "B", "As", "As", "As", "As", "B", "B", "B", "B", "As", "As", "As", "As", "Mg", "Mg", "Mg", "Mg", "In", "In", "In", "In", "Mg", "Mg", "Mg", "Mg", "In", "In", "In", "In", "Mg", "Mg", "Mg", "Mg"], "cartesian_positions_angstrom": [[5.074, 1.686, -13.074], [5.074, 5.073, -13.074], [1.689, 1.686, -13.074], [1.689, 5.073, -13.074], [3.381, 3.38, -11.216], [6.766, 3.38, -11.215], [6.766, 6.765, -11.213], [3.381, 6.765, -11.214], [6.769, 5.074, -8.986], [6.769, 1.691, -8.986], [3.384, 5.074, -8.986], [3.384, 1.691, -8.986], [5.076, 5.075, -7.797], [1.692, 1.691, -7.797], [1.692, 5.075, -7.797], [5.076, 1.691, -7.797], [5.076, -0.001, -6.576], [1.692, 3.383, -6.575], [1.692, -0.001, -6.576], [5.076, 3.383, -6.575], [3.384, 3.384, -5.383], [3.384, 6.768, -5.383], [-0.0, 3.384, -5.383], [-0.0, 6.768, -5.384], [3.384, 5.076, -4.189], [3.384, 1.692, -4.189], [-0.0, 5.076, -4.189], [-0.0, 1.692, -4.189], [5.077, 1.692, -2.992], [5.077, 5.077, -2.992], [1.692, 1.692, -2.992], [1.692, 5.077, -2.992], [5.077, 3.384, -1.795], [5.077, 6.769, -1.795], [1.692, 3.384, -1.795], [1.692, 6.769, -1.795], [0.0, 6.769, -0.598], [0.0, 3.384, -0.598], [3.384, 6.769, -0.598], [3.384, 3.384, -0.598], [0.0, 1.692, 0.598], [0.0, 5.077, 0.598], [3.384, 1.692, 0.598], [3.384, 5.077, 0.598], [1.692, 5.077, 1.795], [1.692, 1.692, 1.795], [5.077, 5.077, 1.795], [5.077, 1.692, 1.795], [1.692, 6.769, 2.992], [1.692, 3.384, 2.992], [5.077, 6.769, 2.992], [5.077, 3.384, 2.992], [3.384, 3.384, 4.19], [3.384, 6.769, 4.191], [-0.0, 3.384, 4.19], [-0.0, 6.768, 4.191], [3.384, 5.076, 5.39], [3.384, 1.692, 5.39], [-0.0, 5.076, 5.391], [-0.001, 1.692, 5.39], [1.692, 5.076, 6.588], [1.691, 1.692, 6.587], [5.076, 5.076, 6.587], [5.076, 1.692, 6.587], [5.076, 6.768, 7.782], [1.691, 3.384, 7.783], [5.076, 3.384, 7.782], [1.691, 6.769, 7.783], [3.384, 3.385, 9.006], [6.767, 6.769, 9.006], [6.767, 3.385, 9.006], [3.384, 6.769, 9.006], [6.767, 5.077, 10.198], [3.384, 5.077, 10.198], [3.384, 1.692, 10.197], [6.767, 1.692, 10.198], [1.69, 5.075, 12.44], [1.69, 1.69, 12.439], [5.074, 5.075, 12.442], [5.074, 1.69, 12.441], [3.381, 3.382, 14.287], [6.767, 3.382, 14.287], [6.767, 6.768, 14.287], [3.381, 6.768, 14.287], [5.074, 5.075, 16.217], [5.074, 1.691, 16.219], [1.69, 5.075, 16.219], [1.69, 1.691, 16.221], [6.766, 6.767, 18.198], [6.766, 3.384, 18.198], [3.383, 6.767, 18.198], [3.383, 3.384, 18.198], [5.072, 5.073, 20.203], [5.072, 1.689, 20.201], [1.688, 5.073, 20.202], [1.688, 1.689, 20.199]]}}, {"contact_face": "(001)", "contact_strains_percent": [5.3, 5.3], "area_angstrom2": 57.3, "formula": "As46B40In15Mg19", "electron_barrier_eV": 1.38, "hole_barrier_eV": 0.38, "interface_energy_J_per_m2": 0.22, "rough_electron_barriers_at_the_semiconductors_upper_and_lower_faces_from_the_field_in_its_middle_eV": [1.08, 1.69], "k_mesh": [4, 4, 1], "largest_force_eV_per_angstrom": 0.052, "relaxation_settled": true, "thickest_mixed_layer_angstrom": 0.1, "contact_atoms": 34, "contact_atoms_over_3.6_angstrom_from_the_semiconductors": 24, "structure_from_the_learned_potential": {"lattice_angstrom": [[3.384, 6.769, 0.0], [-6.769, 3.384, 0.0], [1.307, 1.518, 35.962]], "species": ["In", "In", "In", "In", "In", "Mg", "Mg", "Mg", "Mg", "As", "As", "As", "As", "As", "B", "B", "B", "B", "B", "As", "As", "As", "As", "As", "B", "B", "B", "B", "B", "As", "As", "As", "As", "As", "B", "B", "B", "B", "B", "As", "As", "As", "As", "As", "B", "B", "B", "B", "B", "As", "As", "As", "As", "As", "B", "B", "B", "B", "B", "As", "As", "As", "As", "As", "B", "B", "B", "B", "B", "As", "As", "As", "As", "As", "B", "B", "B", "B", "B", "As", "As", "As", "As", "As", "B", "B", "B", "B", "B", "As", "As", "As", "As", "As", "Mg", "As", "Mg", "Mg", "Mg", "Mg", "In", "In", "In", "In", "In", "Mg", "Mg", "Mg", "Mg", "Mg", "In", "In", "In", "In", "In", "Mg", "Mg", "Mg", "Mg", "Mg"], "cartesian_positions_angstrom": [[-3.397, 5.07, -13.308], [-1.621, 2.403, -13.128], [1.575, 4.411, -13.108], [-2.656, 9.655, -13.056], [-0.737, 7.257, -13.054], [0.763, 1.97, -11.419], [-0.802, 4.807, -11.392], [-3.168, 7.146, -10.936], [-3.624, 3.008, -10.925], [-3.382, 5.077, -9.114], [-0.009, 5.516, -8.961], [0.014, 1.258, -8.965], [-3.362, 8.855, -8.935], [-0.016, 8.071, -8.931], [-5.046, 5.019, -7.825], [-1.72, 5.138, -7.822], [-1.69, 1.6, -7.78], [1.695, 5.172, -7.78], [-1.691, 8.462, -7.724], [1.676, 3.388, -6.668], [-1.672, 3.385, -6.667], [-5.01, 3.387, -6.548], [-1.758, 6.769, -6.545], [1.694, 6.771, -6.487], [-0.031, 6.771, -5.36], [-3.338, 3.385, -5.386], [-3.431, 6.77, -5.385], [-6.736, 3.384, -5.359], [0.001, 3.386, -5.435], [-3.381, 1.699, -4.182], [-3.384, 5.078, -4.19], [-3.387, 8.457, -4.181], [0.008, 1.706, -4.196], [-0.006, 5.065, -4.196], [1.692, 5.077, -2.992], [-1.692, 1.692, -2.992], [-1.692, 5.077, -2.992], [-1.692, 8.461, -2.992], [-5.077, 5.077, -2.992], [1.692, 6.769, -1.795], [-1.692, 3.384, -1.795], [-1.692, 6.769, -1.795], [-5.077, 3.384, -1.795], [1.692, 3.384, -1.795], [-3.384, 6.769, -0.598], [-6.769, 3.384, -0.598], [0.0, 3.384, -0.598], [0.0, 6.769, -0.598], [-3.384, 3.384, -0.598], [-3.384, 8.461, 0.598], [0.0, 1.692, 0.598], [0.0, 5.077, 0.598], [-3.384, 1.692, 0.598], [-3.384, 5.077, 0.598], [-1.692, 5.077, 1.795], [-1.692, 8.461, 1.795], [-5.077, 5.077, 1.795], [1.692, 5.077, 1.795], [-1.692, 1.692, 1.795], [-1.692, 6.769, 2.992], [-5.077, 3.384, 2.992], [-5.077, 6.769, 2.992], [1.692, 6.769, 2.992], [-1.692, 3.384, 2.992], [-0.003, 3.389, 4.185], [0.002, 6.765, 4.187], [-3.385, 3.374, 4.191], [-3.386, 6.765, 4.182], [-3.385, 10.159, 4.19], [0.003, 5.078, 5.385], [-3.372, 1.678, 5.395], [-3.38, 5.071, 5.377], [-3.392, 8.457, 5.373], [-0.016, 1.707, 5.388], [-1.697, 8.422, 6.552], [-5.085, 5.12, 6.551], [-1.688, 5.029, 6.576], [1.694, 5.112, 6.584], [-1.69, 1.689, 6.636], [-5.101, 3.39, 7.654], [-1.695, 6.695, 7.752], [1.685, 3.451, 7.762], [-1.683, 3.374, 7.855], [1.708, 6.773, 7.859], [-3.485, 3.424, 8.902], [-3.388, 6.762, 8.942], [-0.032, 6.673, 9.025], [-6.678, 3.381, 8.983], [0.051, 3.403, 9.062], [-0.442, 8.462, 9.955], [-3.793, 5.103, 10.128], [-3.001, 8.442, 10.172], [0.434, 1.678, 10.188], [0.025, 5.048, 10.376], [-2.142, 4.561, 12.111], [-2.861, 1.988, 12.167], [-4.715, 7.168, 12.178], [0.266, 6.252, 12.909], [-0.322, 1.385, 12.744], [-1.999, 8.805, 12.888], [-2.286, 6.373, 14.579], [-0.069, 3.745, 14.613], [-4.725, 4.549, 14.588], [2.518, 5.765, 14.723], [-2.755, 1.885, 15.158], [-1.922, 8.894, 16.671], [-0.256, 1.445, 16.694], [-2.467, 4.317, 16.876], [-4.515, 6.875, 16.716], [0.146, 6.076, 16.672], [-2.143, 6.64, 18.838], [2.598, 5.871, 18.796], [-2.749, 1.738, 18.612], [-4.89, 4.614, 18.804], [-0.03, 3.86, 18.821], [-1.68, 8.991, 20.718], [-0.43, 1.514, 20.888], [-2.49, 4.171, 20.663], [-4.581, 6.922, 20.95], [0.366, 6.297, 20.88]]}, "structure_relaxed_in_r2scan": {"lattice_angstrom": [[3.384, 6.769, 0.0], [-6.769, 3.384, 0.0], [1.235, 1.438, 36.434]], "species": ["In", "In", "In", "In", "In", "Mg", "Mg", "Mg", "Mg", "As", "As", "As", "As", "As", "B", "B", "B", "B", "B", "As", "As", "As", "As", "As", "B", "B", "B", "B", "B", "As", "As", "As", "As", "As", "B", "B", "B", "B", "B", "As", "As", "As", "As", "As", "B", "B", "B", "B", "B", "As", "As", "As", "As", "As", "B", "B", "B", "B", "B", "As", "As", "As", "As", "As", "B", "B", "B", "B", "B", "As", "As", "As", "As", "As", "B", "B", "B", "B", "B", "As", "As", "As", "As", "As", "B", "B", "B", "B", "B", "As", "As", "As", "As", "As", "Mg", "As", "Mg", "Mg", "Mg", "Mg", "In", "In", "In", "In", "In", "Mg", "Mg", "Mg", "Mg", "Mg", "In", "In", "In", "In", "In", "Mg", "Mg", "Mg", "Mg", "Mg"], "cartesian_positions_angstrom": [[-3.366, 5.075, -13.47], [-1.584, 2.433, -13.226], [1.559, 4.321, -13.262], [-2.622, 9.711, -13.13], [-0.795, 7.188, -13.193], [0.756, 1.942, -11.352], [-0.768, 4.812, -11.346], [-3.225, 7.139, -10.9], [-3.546, 3.014, -10.897], [-3.388, 5.079, -9.101], [-0.01, 5.488, -8.933], [0.009, 1.279, -8.932], [-3.364, 8.846, -8.92], [-0.024, 8.075, -8.923], [-5.052, 5.026, -7.807], [-1.72, 5.128, -7.809], [-1.696, 1.6, -7.769], [1.693, 5.169, -7.768], [-1.692, 8.462, -7.729], [1.675, 3.39, -6.648], [-1.677, 3.38, -6.649], [-5.008, 3.381, -6.542], [-1.762, 6.773, -6.543], [1.691, 6.77, -6.481], [-0.034, 6.771, -5.355], [-3.34, 3.382, -5.377], [-3.431, 6.772, -5.378], [-6.737, 3.382, -5.355], [-0.001, 3.385, -5.424], [-3.381, 1.696, -4.177], [-3.385, 5.077, -4.187], [-3.388, 8.458, -4.177], [0.008, 1.703, -4.193], [-0.01, 5.067, -4.192], [1.692, 5.077, -2.992], [-1.692, 1.692, -2.992], [-1.692, 5.077, -2.992], [-1.692, 8.461, -2.992], [-5.077, 5.077, -2.992], [1.692, 6.769, -1.795], [-1.692, 3.384, -1.795], [-1.692, 6.769, -1.795], [-5.077, 3.384, -1.795], [1.692, 3.384, -1.795], [-3.384, 6.769, -0.598], [-6.769, 3.384, -0.598], [0.0, 3.384, -0.598], [0.0, 6.769, -0.598], [-3.384, 3.384, -0.598], [-3.384, 8.461, 0.598], [0.0, 1.692, 0.598], [0.0, 5.077, 0.598], [-3.384, 1.692, 0.598], [-3.384, 5.077, 0.598], [-1.692, 5.077, 1.795], [-1.692, 8.461, 1.795], [-5.077, 5.077, 1.795], [1.692, 5.077, 1.795], [-1.692, 1.692, 1.795], [-1.692, 6.769, 2.992], [-5.077, 3.384, 2.992], [-5.077, 6.769, 2.992], [1.692, 6.769, 2.992], [-1.692, 3.384, 2.992], [-0.001, 3.388, 4.181], [0.002, 6.766, 4.183], [-3.385, 3.375, 4.186], [-3.385, 6.764, 4.178], [-3.384, 10.159, 4.185], [0.005, 5.077, 5.376], [-3.372, 1.677, 5.385], [-3.38, 5.069, 5.369], [-3.389, 8.457, 5.363], [-0.012, 1.706, 5.378], [-1.696, 8.42, 6.539], [-5.082, 5.115, 6.542], [-1.686, 5.03, 6.565], [1.698, 5.111, 6.572], [-1.686, 1.686, 6.616], [-5.098, 3.383, 7.644], [-1.692, 6.695, 7.737], [1.694, 3.446, 7.75], [-1.679, 3.369, 7.828], [1.713, 6.773, 7.835], [-3.477, 3.406, 8.877], [-3.38, 6.76, 8.931], [-0.022, 6.686, 8.993], [-6.675, 3.374, 8.969], [0.053, 3.4, 9.041], [-0.411, 8.459, 9.953], [-3.765, 5.085, 10.091], [-3.016, 8.433, 10.15], [0.425, 1.675, 10.158], [0.026, 5.062, 10.328], [-2.141, 4.546, 12.085], [-2.891, 1.994, 12.176], [-4.678, 7.192, 12.2], [0.269, 6.249, 12.851], [-0.342, 1.44, 12.704], [-2.007, 8.838, 12.86], [-2.296, 6.358, 14.514], [-0.174, 3.799, 14.668], [-4.766, 4.573, 14.624], [2.548, 5.886, 14.758], [-2.733, 1.902, 15.362], [-1.924, 8.886, 16.748], [-0.21, 1.497, 16.822], [-2.479, 4.386, 16.892], [-4.521, 6.938, 16.782], [0.122, 6.118, 16.719], [-2.15, 6.616, 18.916], [2.613, 5.905, 18.88], [-2.73, 1.779, 18.689], [-4.887, 4.591, 18.951], [-0.013, 3.966, 18.916], [-1.745, 8.933, 20.914], [-0.444, 1.485, 21.089], [-2.448, 4.161, 20.865], [-4.571, 6.883, 21.061], [0.27, 6.24, 20.99]]}}, {"contact_face": "(100)", "contact_strains_percent": [3.5, -5.8], "area_angstrom2": 68.7, "formula": "As55B48In20Mg23", "electron_barrier_eV": 1.6, "hole_barrier_eV": 0.16, "interface_energy_J_per_m2": 0.34, "rough_electron_barriers_at_the_semiconductors_upper_and_lower_faces_from_the_field_in_its_middle_eV": [1.39, 1.8], "k_mesh": [4, 4, 1], "largest_force_eV_per_angstrom": 0.114, "relaxation_settled": true, "thickest_mixed_layer_angstrom": 0.0, "contact_atoms": 43, "contact_atoms_over_3.6_angstrom_from_the_semiconductors": 32, "structure_from_the_learned_potential": {"lattice_angstrom": [[3.384, 6.769, 0.0], [-6.769, 6.769, 0.0], [1.176, -5.371, 36.349]], "species": ["Mg", "Mg", "Mg", "Mg", "Mg", "In", "In", "In", "In", "In", "Mg", "Mg", "Mg", "Mg", "As", "As", "As", "As", "As", "As", "B", "B", "B", "B", "B", "B", "As", "As", "As", "As", "As", "As", "B", "B", "B", "B", "B", "B", "As", "As", "As", "As", "As", "As", "B", "B", "B", "B", "B", "B", "As", "As", "As", "As", "As", "As", "B", "B", "B", "B", "B", "B", "As", "As", "As", "As", "As", "As", "B", "B", "B", "B", "B", "B", "As", "As", "As", "As", "As", "As", "B", "B", "B", "B", "B", "B", "As", "As", "As", "As", "As", "As", "B", "B", "B", "B", "B", "B", "As", "As", "As", "As", "As", "As", "B", "B", "B", "B", "B", "B", "As", "As", "As", "As", "As", "As", "As", "Mg", "Mg", "Mg", "Mg", "In", "In", "In", "In", "In", "Mg", "Mg", "Mg", "Mg", "Mg", "In", "In", "In", "In", "In", "Mg", "Mg", "Mg", "Mg", "Mg", "In", "In", "In", "In", "In"], "cartesian_positions_angstrom": [[-3.124, 11.127, -14.328], [0.848, 2.994, -14.25], [-3.836, 5.712, -14.293], [-1.078, 7.056, -14.161], [1.59, 8.4, -13.892], [-3.531, 8.456, -12.942], [1.431, 5.493, -12.667], [-1.613, 4.524, -12.64], [-0.822, 9.784, -12.631], [-6.146, 7.024, -12.639], [0.207, 3.062, -10.912], [-3.628, 6.342, -10.904], [-3.194, 10.583, -10.905], [-0.222, 7.081, -10.889], [-3.384, 8.461, -9.117], [-0.001, 5.071, -9.074], [-0.006, 1.292, -8.951], [0.013, 8.87, -8.953], [-3.37, 12.266, -8.924], [-3.394, 4.663, -8.923], [-5.039, 8.408, -7.823], [-1.727, 8.516, -7.825], [1.658, 5.141, -7.811], [-1.658, 5.015, -7.809], [1.693, 8.463, -7.753], [-1.691, 11.848, -7.726], [-5.072, 10.157, -6.646], [-1.693, 6.77, -6.646], [1.64, 6.778, -6.556], [-1.638, 3.379, -6.555], [-5.016, 6.775, -6.55], [-1.751, 10.15, -6.552], [-6.767, 6.773, -5.398], [0.034, 3.387, -5.381], [-0.032, 6.769, -5.381], [-3.386, 3.382, -5.398], [-3.349, 6.775, -5.377], [-3.419, 10.15, -5.377], [0.01, 1.694, -4.191], [0.001, 5.078, -4.187], [-0.009, 8.462, -4.191], [-3.375, 5.078, -4.193], [-3.384, 8.463, -4.182], [-3.393, 11.848, -4.192], [-5.077, 5.077, -2.992], [-5.077, 8.461, -2.992], [1.692, 5.077, -2.992], [-1.692, 1.692, -2.992], [-1.692, 5.077, -2.992], [-1.692, 8.461, -2.992], [-5.077, 6.769, -1.795], [-5.077, 10.154, -1.795], [1.692, 6.769, -1.795], [-1.692, 3.384, -1.795], [-1.692, 6.769, -1.795], [-1.692, 10.154, -1.795], [-3.384, 3.384, -0.598], [-3.384, 6.769, -0.598], [-3.384, 10.154, -0.598], [-6.769, 6.769, -0.598], [0.0, 3.384, -0.598], [0.0, 6.769, -0.598], [-3.384, 5.077, 0.598], [-3.384, 8.461, 0.598], [-3.384, 11.846, 0.598], [0.0, 1.692, 0.598], [0.0, 5.077, 0.598], [0.0, 8.461, 0.598], [-1.692, 1.692, 1.795], [-1.692, 5.077, 1.795], [-1.692, 8.461, 1.795], [-5.077, 5.077, 1.795], [-5.077, 8.461, 1.795], [1.692, 5.077, 1.795], [-1.692, 3.384, 2.992], [-1.692, 6.769, 2.992], [-1.692, 10.154, 2.992], [-5.077, 6.769, 2.992], [-5.077, 10.154, 2.992], [1.692, 6.769, 2.992], [-6.773, 6.774, 4.193], [0.002, 3.378, 4.192], [0.003, 6.755, 4.189], [-3.384, 3.377, 4.181], [-3.386, 6.774, 4.18], [-3.389, 10.164, 4.189], [-0.001, 1.692, 5.4], [0.011, 5.061, 5.397], [0.012, 8.446, 5.377], [-3.384, 5.076, 5.361], [-3.397, 8.473, 5.376], [-3.397, 11.859, 5.397], [-1.694, 8.456, 6.538], [-5.069, 5.113, 6.557], [-1.702, 5.035, 6.558], [-5.078, 8.49, 6.6], [1.69, 8.431, 6.604], [1.691, 5.075, 6.635], [-1.683, 10.175, 7.691], [-1.708, 6.739, 7.697], [-5.063, 6.807, 7.783], [-1.711, 3.346, 7.789], [1.699, 6.761, 7.854], [1.685, 3.389, 7.856], [-0.05, 10.139, 8.952], [-0.085, 6.77, 8.956], [-3.3, 10.145, 8.957], [-3.347, 6.775, 8.953], [-0.06, 3.347, 9.05], [-6.71, 6.804, 9.049], [-3.43, 5.072, 10.139], [-0.315, 5.088, 10.16], [-3.055, 11.829, 10.162], [-0.407, 8.46, 10.156], [-2.988, 8.456, 10.158], [-0.002, 1.69, 10.3], [1.671, 5.076, 11.692], [1.462, 7.814, 12.002], [-4.857, 9.096, 12.014], [-1.855, 5.618, 12.352], [-1.557, 11.298, 12.386], [-1.659, 8.462, 13.798], [-4.341, 7.035, 14.037], [-2.361, 3.126, 14.014], [0.354, 4.395, 14.248], [-3.669, 12.533, 14.267], [0.046, 1.694, 15.528], [-3.998, 9.769, 15.542], [0.698, 7.161, 15.514], [-1.3, 11.125, 15.615], [-1.998, 5.814, 15.596], [-2.299, 3.052, 17.146], [-4.372, 7.111, 17.19], [0.397, 4.393, 17.366], [-1.646, 8.472, 17.179], [-3.679, 12.493, 17.365], [-2.001, 5.79, 18.819], [-3.987, 9.777, 18.938], [0.719, 7.132, 18.82], [-1.292, 11.181, 18.851], [0.074, 1.661, 18.879], [-2.307, 3.05, 20.362], [-4.345, 7.12, 20.55], [0.411, 4.372, 20.524], [-1.636, 8.468, 20.458], [-3.671, 12.504, 20.549]]}, "structure_relaxed_in_r2scan": {"lattice_angstrom": [[3.384, 6.769, 0.0], [-6.769, 6.769, 0.0], [1.252, -5.386, 36.59]], "species": ["Mg", "Mg", "Mg", "Mg", "Mg", "In", "In", "In", "In", "In", "Mg", "Mg", "Mg", "Mg", "As", "As", "As", "As", "As", "As", "B", "B", "B", "B", "B", "B", "As", "As", "As", "As", "As", "As", "B", "B", "B", "B", "B", "B", "As", "As", "As", "As", "As", "As", "B", "B", "B", "B", "B", "B", "As", "As", "As", "As", "As", "As", "B", "B", "B", "B", "B", "B", "As", "As", "As", "As", "As", "As", "B", "B", "B", "B", "B", "B", "As", "As", "As", "As", "As", "As", "B", "B", "B", "B", "B", "B", "As", "As", "As", "As", "As", "As", "B", "B", "B", "B", "B", "B", "As", "As", "As", "As", "As", "As", "B", "B", "B", "B", "B", "B", "As", "As", "As", "As", "As", "As", "As", "Mg", "Mg", "Mg", "Mg", "In", "In", "In", "In", "In", "Mg", "Mg", "Mg", "Mg", "Mg", "In", "In", "In", "In", "In", "Mg", "Mg", "Mg", "Mg", "Mg", "In", "In", "In", "In", "In"], "cartesian_positions_angstrom": [[-3.162, 11.128, -14.379], [0.782, 2.992, -14.256], [-3.868, 5.708, -14.282], [-1.122, 7.082, -14.115], [1.556, 8.395, -13.789], [-3.62, 8.48, -12.88], [1.397, 5.487, -12.653], [-1.609, 4.531, -12.583], [-0.836, 9.822, -12.542], [-6.19, 6.943, -12.462], [0.281, 3.063, -10.864], [-3.608, 6.347, -10.833], [-3.202, 10.597, -10.846], [-0.241, 7.082, -10.828], [-3.378, 8.467, -9.098], [0.002, 5.061, -9.066], [-0.004, 1.298, -8.935], [0.008, 8.852, -8.926], [-3.367, 12.253, -8.895], [-3.396, 4.668, -8.9], [-5.043, 8.412, -7.817], [-1.719, 8.511, -7.81], [1.663, 5.135, -7.801], [-1.66, 5.017, -7.802], [1.694, 8.461, -7.758], [-1.69, 11.846, -7.724], [-5.073, 10.154, -6.636], [-1.692, 6.767, -6.635], [1.641, 6.779, -6.552], [-1.638, 3.373, -6.552], [-5.014, 6.771, -6.546], [-1.75, 10.152, -6.545], [-6.765, 6.774, -5.396], [0.033, 3.385, -5.377], [-0.031, 6.768, -5.376], [-3.386, 3.38, -5.394], [-3.349, 6.773, -5.371], [-3.417, 10.15, -5.37], [0.01, 1.691, -4.188], [0.001, 5.076, -4.185], [-0.01, 8.462, -4.188], [-3.374, 5.073, -4.19], [-3.384, 8.461, -4.179], [-3.394, 11.85, -4.19], [-5.077, 5.077, -2.992], [-5.077, 8.461, -2.992], [1.692, 5.077, -2.992], [-1.692, 1.692, -2.992], [-1.692, 5.077, -2.992], [-1.692, 8.461, -2.992], [-5.077, 6.769, -1.795], [-5.077, 10.154, -1.795], [1.692, 6.769, -1.795], [-1.692, 3.384, -1.795], [-1.692, 6.769, -1.795], [-1.692, 10.154, -1.795], [-3.384, 3.384, -0.598], [-3.384, 6.769, -0.598], [-3.384, 10.154, -0.598], [-6.769, 6.769, -0.598], [0.0, 3.384, -0.598], [0.0, 6.769, -0.598], [-3.384, 5.077, 0.598], [-3.384, 8.461, 0.598], [-3.384, 11.846, 0.598], [0.0, 1.692, 0.598], [0.0, 5.077, 0.598], [0.0, 8.461, 0.598], [-1.692, 1.692, 1.795], [-1.692, 5.077, 1.795], [-1.692, 8.461, 1.795], [-5.077, 5.077, 1.795], [-5.077, 8.461, 1.795], [1.692, 5.077, 1.795], [-1.692, 3.384, 2.992], [-1.692, 6.769, 2.992], [-1.692, 10.154, 2.992], [-5.077, 6.769, 2.992], [-5.077, 10.154, 2.992], [1.692, 6.769, 2.992], [-6.772, 6.774, 4.189], [0.002, 3.379, 4.19], [0.002, 6.758, 4.187], [-3.385, 3.379, 4.178], [-3.386, 6.776, 4.179], [-3.388, 10.165, 4.188], [-0.002, 1.692, 5.394], [0.009, 5.062, 5.39], [0.007, 8.45, 5.372], [-3.387, 5.077, 5.355], [-3.397, 8.473, 5.374], [-3.396, 11.861, 5.39], [-1.695, 8.465, 6.536], [-5.069, 5.118, 6.549], [-1.704, 5.038, 6.548], [-5.08, 8.488, 6.596], [1.688, 8.433, 6.591], [1.69, 5.077, 6.621], [-1.688, 10.189, 7.692], [-1.703, 6.741, 7.685], [-5.062, 6.802, 7.781], [-1.712, 3.347, 7.773], [1.694, 6.763, 7.836], [1.683, 3.391, 7.837], [-0.046, 10.146, 8.939], [-0.082, 6.774, 8.945], [-3.314, 10.154, 8.949], [-3.338, 6.78, 8.94], [-0.061, 3.348, 9.031], [-6.72, 6.802, 9.035], [-3.35, 5.078, 10.114], [-0.298, 5.093, 10.15], [-3.114, 11.83, 10.154], [-0.405, 8.467, 10.117], [-2.988, 8.46, 10.12], [-0.001, 1.693, 10.285], [1.683, 5.084, 11.68], [1.443, 7.828, 11.944], [-4.836, 9.105, 11.951], [-1.845, 5.621, 12.329], [-1.524, 11.338, 12.314], [-1.647, 8.478, 13.491], [-4.388, 7.036, 13.981], [-2.296, 3.149, 13.978], [0.39, 4.41, 14.358], [-3.663, 12.526, 14.339], [0.055, 1.692, 15.621], [-3.942, 9.695, 15.462], [0.663, 7.25, 15.434], [-1.27, 11.09, 15.598], [-2.013, 5.87, 15.566], [-2.254, 3.072, 17.204], [-4.397, 7.09, 17.223], [0.414, 4.397, 17.575], [-1.638, 8.484, 17.173], [-3.652, 12.438, 17.551], [-2.009, 5.832, 18.919], [-3.946, 9.724, 19.065], [0.712, 7.156, 18.925], [-1.258, 11.133, 18.989], [0.092, 1.636, 19.03], [-2.269, 3.014, 20.587], [-4.341, 7.138, 20.763], [0.463, 4.342, 20.741], [-1.625, 8.471, 20.692], [-3.657, 12.5, 20.748]]}}, {"contact_face": "(001)", "contact_strains_percent": [-5.8, -5.8], "area_angstrom2": 45.8, "formula": "As36B32In15Mg18", "electron_barrier_eV": 1.05, "hole_barrier_eV": 0.71, "interface_energy_J_per_m2": 0.19, "k_mesh": [4, 4, 1], "largest_force_eV_per_angstrom": 0.075, "relaxation_settled": true, "thickest_mixed_layer_angstrom": 0.0, "contact_atoms": 33, "contact_atoms_over_3.6_angstrom_from_the_semiconductors": 25, "structure_from_the_learned_potential": {"lattice_angstrom": [[6.769, 0.0, 0.0], [0.0, 6.769, 0.0], [-0.288, 0.133, 36.703]], "species": ["In", "In", "In", "In", "In", "Mg", "Mg", "Mg", "Mg", "As", "As", "As", "As", "B", "B", "B", "B", "As", "As", "As", "As", "B", "B", "B", "B", "As", "As", "As", "As", "B", "B", "B", "B", "As", "As", "As", "As", "B", "B", "B", "B", "As", "As", "As", "As", "B", "B", "B", "B", "As", "As", "As", "As", "B", "B", "B", "B", "As", "As", "As", "As", "B", "B", "B", "B", "As", "As", "As", "As", "B", "B", "B", "B", "As", "As", "As", "As", "Mg", "Mg", "Mg", "Mg", "In", "In", "In", "In", "In", "Mg", "Mg", "Mg", "Mg", "Mg", "In", "In", "In", "In", "In", "Mg", "Mg", "Mg", "Mg", "Mg"], "cartesian_positions_angstrom": [[1.793, 3.128, -13.326], [4.611, 4.558, -13.244], [5.823, 1.728, -13.223], [0.51, 5.887, -13.149], [3.159, 0.429, -13.124], [6.731, 3.518, -11.086], [3.418, 3.269, -10.986], [5.096, 6.738, -10.658], [1.698, 0.011, -10.46], [0.01, 1.744, -9.04], [3.377, 5.044, -9.016], [6.75, 5.068, -8.996], [3.408, 1.674, -8.977], [5.1, 1.68, -7.783], [1.69, 1.688, -7.783], [1.69, 5.09, -7.782], [5.066, 5.087, -7.78], [1.693, 3.388, -6.58], [5.079, 3.384, -6.582], [1.689, 0.003, -6.568], [5.084, -0.0, -6.57], [3.386, 3.384, -5.388], [3.387, 6.775, -5.385], [0.0, 3.387, -5.388], [-0.0, 6.766, -5.376], [3.386, 5.079, -4.192], [3.384, 1.695, -4.189], [0.002, 5.076, -4.187], [0.0, 1.695, -4.189], [5.077, 1.692, -2.992], [5.077, 5.077, -2.992], [1.692, 1.692, -2.992], [1.692, 5.077, -2.992], [5.077, 3.384, -1.795], [5.077, 6.769, -1.795], [1.692, 3.384, -1.795], [1.692, 6.769, -1.795], [0.0, 6.769, -0.598], [0.0, 3.384, -0.598], [3.384, 6.769, -0.598], [3.384, 3.384, -0.598], [0.0, 1.692, 0.598], [0.0, 5.077, 0.598], [3.384, 1.692, 0.598], [3.384, 5.077, 0.598], [1.692, 5.077, 1.795], [1.692, 1.692, 1.795], [5.077, 5.077, 1.795], [5.077, 1.692, 1.795], [1.692, 6.769, 2.992], [1.692, 3.384, 2.992], [5.077, 6.769, 2.992], [5.077, 3.384, 2.992], [3.382, 3.383, 4.186], [3.382, 6.767, 4.186], [-0.0, 3.384, 4.186], [0.0, 6.768, 4.186], [3.381, 5.074, 5.382], [3.384, 1.69, 5.385], [-0.002, 5.076, 5.384], [0.0, 1.692, 5.383], [5.07, 5.074, 6.576], [5.078, 1.69, 6.58], [1.691, 5.076, 6.583], [1.69, 1.689, 6.583], [5.075, 3.385, 7.767], [5.072, 6.764, 7.766], [1.691, 3.382, 7.776], [1.688, 6.767, 7.778], [3.389, 0.014, 8.979], [3.389, 3.383, 8.982], [6.752, 6.745, 8.978], [6.761, 3.387, 8.98], [6.747, 1.668, 10.167], [3.378, 5.095, 10.184], [3.343, 1.698, 10.221], [0.049, 5.066, 10.233], [5.088, 3.382, 11.643], [5.047, 6.758, 11.857], [1.55, 1.638, 12.196], [1.836, 5.098, 12.269], [5.586, 1.944, 14.31], [4.276, 4.592, 14.333], [0.115, 6.049, 14.418], [2.949, 0.489, 14.426], [1.527, 3.296, 14.527], [4.922, 6.662, 16.675], [2.217, 5.314, 16.666], [6.257, 3.96, 16.668], [3.58, 2.594, 16.658], [0.851, 1.245, 16.659], [0.185, 5.972, 18.952], [4.231, 4.629, 18.941], [1.538, 3.273, 18.949], [5.606, 1.925, 18.94], [2.889, 0.578, 18.956], [4.919, 6.667, 21.221], [2.216, 5.323, 21.241], [6.269, 3.961, 21.228], [3.567, 2.596, 21.242], [0.852, 1.233, 21.228]]}, "structure_relaxed_in_r2scan": {"lattice_angstrom": [[6.769, 0.0, 0.0], [0.0, 6.769, 0.0], [-0.283, 0.12, 36.808]], "species": ["In", "In", "In", "In", "In", "Mg", "Mg", "Mg", "Mg", "As", "As", "As", "As", "B", "B", "B", "B", "As", "As", "As", "As", "B", "B", "B", "B", "As", "As", "As", "As", "B", "B", "B", "B", "As", "As", "As", "As", "B", "B", "B", "B", "As", "As", "As", "As", "B", "B", "B", "B", "As", "As", "As", "As", "B", "B", "B", "B", "As", "As", "As", "As", "B", "B", "B", "B", "As", "As", "As", "As", "B", "B", "B", "B", "As", "As", "As", "As", "Mg", "Mg", "Mg", "Mg", "In", "In", "In", "In", "In", "Mg", "Mg", "Mg", "Mg", "Mg", "In", "In", "In", "In", "In", "Mg", "Mg", "Mg", "Mg", "Mg"], "cartesian_positions_angstrom": [[1.792, 3.157, -13.31], [4.599, 4.589, -13.227], [5.806, 1.749, -13.197], [0.505, 5.914, -13.118], [3.142, 0.454, -13.116], [6.742, 3.513, -11.062], [3.431, 3.256, -10.981], [5.098, 6.718, -10.663], [1.704, 0.004, -10.426], [0.011, 1.732, -9.051], [3.377, 5.04, -9.034], [6.745, 5.06, -8.993], [3.411, 1.675, -8.984], [5.104, 1.672, -7.8], [1.693, 1.685, -7.805], [1.688, 5.084, -7.804], [5.059, 5.083, -7.795], [1.692, 3.383, -6.596], [5.079, 3.378, -6.595], [1.69, -0.0, -6.587], [5.081, -0.005, -6.582], [3.385, 3.381, -5.396], [3.385, 6.772, -5.389], [0.001, 3.385, -5.394], [0.001, 6.764, -5.384], [3.385, 5.075, -4.194], [3.383, 1.693, -4.19], [0.002, 5.073, -4.188], [-0.0, 1.692, -4.192], [5.077, 1.692, -2.992], [5.077, 5.077, -2.992], [1.692, 1.692, -2.992], [1.692, 5.077, -2.992], [5.077, 3.384, -1.795], [5.077, 6.769, -1.795], [1.692, 3.384, -1.795], [1.692, 6.769, -1.795], [0.0, 6.769, -0.598], [0.0, 3.384, -0.598], [3.384, 6.769, -0.598], [3.384, 3.384, -0.598], [0.0, 1.692, 0.598], [0.0, 5.077, 0.598], [3.384, 1.692, 0.598], [3.384, 5.077, 0.598], [1.692, 5.077, 1.795], [1.692, 1.692, 1.795], [5.077, 5.077, 1.795], [5.077, 1.692, 1.795], [1.692, 6.769, 2.992], [1.692, 3.384, 2.992], [5.077, 6.769, 2.992], [5.077, 3.384, 2.992], [3.384, 3.382, 4.188], [3.384, 6.767, 4.188], [0.0, 3.386, 4.187], [0.0, 6.768, 4.188], [3.383, 5.072, 5.385], [3.385, 1.689, 5.389], [-0.0, 5.076, 5.388], [0.002, 1.693, 5.384], [5.072, 5.074, 6.582], [5.082, 1.689, 6.583], [1.694, 5.074, 6.588], [1.69, 1.689, 6.588], [5.079, 3.382, 7.781], [5.076, 6.764, 7.776], [1.694, 3.381, 7.788], [1.69, 6.765, 7.788], [3.395, 0.018, 8.988], [3.394, 3.382, 8.998], [6.754, 6.736, 8.993], [6.765, 3.382, 8.998], [6.757, 1.662, 10.173], [3.38, 5.099, 10.179], [3.345, 1.695, 10.233], [0.044, 5.062, 10.246], [5.082, 3.372, 11.604], [5.039, 6.751, 11.857], [1.547, 1.628, 12.184], [1.844, 5.101, 12.238], [5.6, 1.967, 14.288], [4.29, 4.601, 14.294], [0.128, 6.071, 14.371], [2.972, 0.506, 14.397], [1.54, 3.307, 14.484], [4.932, 6.668, 16.649], [2.224, 5.317, 16.643], [6.267, 3.96, 16.631], [3.588, 2.608, 16.622], [0.865, 1.252, 16.634], [0.195, 5.977, 18.987], [4.232, 4.623, 18.969], [1.541, 3.278, 18.982], [5.605, 1.935, 18.977], [2.883, 0.58, 18.992], [4.918, 6.672, 21.319], [2.21, 5.327, 21.347], [6.271, 3.964, 21.321], [3.566, 2.605, 21.334], [0.859, 1.238, 21.336]]}}], "notes_on_the_results": {"notes": ["in cells 1, 2, 3 and 4 the two interfaces together are rich in the semiconductor's anions, as the search could choose among a face's endings and add atoms; a real contact with fewer to draw on could have another barrier", "at hole barriers under 0.23 eV the Fermi level is inside r²SCAN's own valence band, whose holes may hold the barrier up", "the search could add or remove atoms at the chemical potentials given, as if from a reservoir, and the interface energy includes what that gained; had the two crystals been their only source, with pure elements left over, the same cells would give 0.38 J/m², or less if those elements reacted in turn"]}, "run_times": ["structure search with the learned potential PET-MAD, 4 runs (96 to 146 atoms): 523 to 864 s each on 16 vCPUs (AMD EPYC, Intel Xeon).", "r²SCAN relaxation in our DFT code, 4 runs (96 to 146 atoms): 68 to 241 s each on 16 vCPUs (AMD EPYC, Intel Xeon).", "r²SCAN single point in our DFT code (96 atoms): 228 s on 16 vCPUs (AMD EPYC).", "r²SCAN single point in our DFT code, 3 runs (101 to 146 atoms): 100 to 204 s each on 16 vCPUs (AMD EPYC)."]}